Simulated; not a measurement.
{"formula": "CmP3O9", "space_group": "C222_1", "property": "refractive index and optical absorption", "method": {"name": "r²SCAN by independent particles, moved to HSE06's gap, without excitons, local fields, phonons or spin–orbit coupling", "program": "dft", "known_error": "We have no test on magnets, and in our tests on 54 other crystals with direct gaps over 1.2 eV, it missed the refractive index measured below the gap by 3% on average."}, "notes": ["In a magnet one shift for all transitions is crude, and those within an ion's own shell, which colour many such crystals, are missing. If p, d or f levels of Cm form a band edge, spin–orbit coupling mixes them, which can brighten a weak or forbidden transition, though not one that parity forbids, and can shrink the spread between polarisations. r²SCAN misplaces the f levels of Cm, so the transitions from or to them are unreliable.", "Spin–orbit coupling, which is left out, narrows the band gap by an estimated 0.90 eV, and may move the onsets by as much.", "The onsets share the error of HSE06's gap. We have no test on such magnets, and in our tests on four magnetic dioxides of actinides HSE06 missed the measured gap by 0.3 eV on average.", "Coordinates of k are in the reciprocal axes of the conventional cell.", "The remaining notes are on the crystal's structure and ground state.", "Nearly all the compounds of Cm from which the hull is built are copies of like elements' compounds, so a missing competing phase is likelier than usual.", "The gap in r²SCAN is typically 20 to 30% too narrow, by our tests.", "With spin–orbit coupling a gap in r²SCAN is usually too narrow, so it needn't be nearer the real one than the gap without.", "r²SCAN can choose the wrong magnetic order, or give one to a crystal that really has none."], "values": {"refractive_index_at_long_wavelengths": 1.61, "electronic_permittivity": 2.58, "refractive_index_at_589_nm": 1.62, "refractive_index_at_589_nm_by_polarisation": {"along a": 1.63, "along b": 1.62, "along c": 1.6}, "birefringence_at_long_wavelengths": 0.026, "birefringence_at_589_nm": 0.027, "abbe_number": 89, "onset_of_direct_absorption_at_1_per_μm_eV": 7.59, "onset_above_band_gap_eV": 0.36, "onset_of_direct_absorption_at_10_per_μm_eV": 9.16, "direct_absorption_at_589_nm_per_μm": 0, "efficiency_of_an_ideal_solar_cell_0.5_μm_thick_by_direct_absorption_percent": 0.0}, "structure": {"cell": {"a": 8.543, "b": 11.172, "c": 7.292}, "sites": [["Cm", "4a", 0.1242, 0, 0], ["P", "4a", 0.7483, 0, 0], ["P", "8c", 0.0105, 0.3251, 0.454], ["O", "4b", 0, 0.3762, 0.25], ["O", "8c", 0.0195, 0.1948, 0.0397], ["O", "8c", 0.1378, 0.3909, 0.9552], ["O", "8c", 0.1538, 0.0205, 0.6686], ["O", "8c", 0.1557, 0.373, 0.5376]], "relaxed_in": "r²SCAN", "starting_structure": "a guess, made by putting other elements into another crystal's structure, with its cell estimated from like compounds, by learned potentials and a fit to DFT's volumes"}, "ground_state": {"method": "r²SCAN", "program": "dft", "energy_above_hull_meV_per_atom": 0, "magnetic_order": "antiferromagnetic"}, "notes_on_the_results": {"notes": ["Every transition is moved up by 2.50 eV, which makes the least direct gap 7.27 eV, as in HSE06. The band gap in HSE06 is 7.23 eV, and without phonons nothing is absorbed between the two.", "The transition across r²SCAN's least direct gap, at the zone-boundary point k = (0, 1, 0), is forbidden or nearly so: its Kane energy 2|p|²/m is under 0.01 eV. The first transition at that point whose mean Kane energy is 1 eV or more lies 2.79 eV higher.", "Direct absorption that is under 1 per μm, but can still matter in a thick piece, begins at the least direct gap of 7.27 eV.", "Some polarisation reaches 1 per μm at 7.58 eV, and at 7.72 eV all of them do, a spread of 0.14 eV. By axis, it is first reached at 7.58 eV along a, 7.72 eV along b and 7.58 eV along c.", "Up to 14 eV, the mean ε₂, smoothed by 0.1 eV, has peaks of 1.5 at 9.9 eV and 3.2 at 12.6 eV."]}, "run_times": {"this_property": ["HSE06 single point with band energies (26 atoms, 3×3×3 k-mesh, bands at 6 k-points, spin-polarised): 4.6 min on 16 vCPUs (AMD EPYC).", "r²SCAN single point with independent-particle optics, 2 runs (26 atoms, 128 k-points, spin-polarised): 1.7 min (1 k-point for the optics, 73 empty bands) and 15 min (100 empty bands, k·p interpolation between the k-points) on 16 vCPUs.", "Together these used 5.7 vCPU-hours."]}}